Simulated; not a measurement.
{"formula": "Sc3Co2Al", "space_group": "P4/mmm", "property": "orbital make-up of the electronic states", "method": {"name": "r²SCAN, with Löwdin's projections of the states", "program": "our DFT code", "known_error": "In our tests on 61 crystals, our DFT code and VASP agreed within 0.05 eV on a centre and 1 point on a share nine times in ten, but another choice of orbitals often changes a share by 10 to 60% of itself, and typically moves a centre by 0.1 eV, or by 0.3 for an early metal's d and 0.7 for a metal's p."}, "notes": ["Our DFT code projects the states on free atoms' orbitals, made orthogonal by Löwdin's method, and our own script averages over energy, so counts and shares are approximate.", "A shell's centre is the mean energy of the middle 80% of its filled states, over all its element's atoms, and its marks are the means around their 10% and 90% points. Its count includes its share of the bonds, so a formally empty shell has one too.", "Energies are from the Fermi level, and states are counted down to −12 eV, or −17 for Sc 3d and Al 3p. A shell may have gaps between its marks, so its centre is a mean and needn't be a level. Weight in a distant band can pull a mark far out, and the centre too.", "Densities of states are of both spins, and are converged to about 5%, except beside narrow peaks and in dips. Those at the Fermi level are averaged over about 0.1 eV, so beside a steep edge they take in its tail.", "The rest of the states lies in shells that aren't named, such as most elements' outer s, or in no orbital, as between the atoms. Most metals' empty p shells aren't projected on, so their neighbours' counts and shares take in part of that weight.", "The d shell of Sc is wide enough to take in part of the neighbours' states, so its weight in the filled states and at the Fermi level can be too high.", "The remaining notes are on the crystal's structure and ground state.", "r²SCAN can give a metal moments that are too large, or that the real one lacks, and can choose the wrong order."], "structure": {"cell": {"a": 3.215, "c": 9.835}, "sites": [["Sc", "1a", 0, 0, 0], ["Sc", "2g", 0, 0, 0.3105], ["Co", "2h", 0.5, 0.5, 0.1642], ["Al", "1d", 0.5, 0.5, 0.5]], "relaxed_in": "r²SCAN", "starting_structure": "a calculated one from the Alexandria database"}, "values": {"filled_shells": {"Sc 3d": {"electrons_per_atom": 2.0, "centre_eV": -1.78, "lower_mark_eV": -3.7, "upper_mark_eV": -0.5}, "Co 3d": {"electrons_per_atom": 7.9, "centre_eV": -1.93, "lower_mark_eV": -3.0, "upper_mark_eV": -1.0}, "Al 3p": {"electrons_per_atom": 2.5, "centre_eV": -2.37, "lower_mark_eV": -5.5, "upper_mark_eV": -0.7}}, "states_at_the_fermi_level_per_eV_per_atom": 0.37, "mean_states_per_eV_per_atom_in_ranges_from_the_fermi_level": {"−1.5 to 0 eV": 1.03, "−0.3 to 0 eV": 0.35, "0 to 0.3 eV": 0.39, "0 to 1.5 eV": 0.57}, "shares_at_the_fermi_level_percent": {"Sc 3d": 52, "Co 3d": 13, "Al 3p": 13, "the rest": 22}, "states_at_the_fermi_level_per_eV_per_atom_of_its_element": {"Sc 3d": 0.38, "Co 3d": 0.15, "Al 3p": 0.28}}, "ground_state": {"method": "r²SCAN", "program": "our DFT code", "energy_above_hull_meV_per_atom": 0, "magnetic_order": "antiferromagnetic"}, "notes_on_the_results": {"notes": ["Within 1.5 eV of the Fermi level the density of states, per eV and atom and averaged over about 0.1 eV, is highest (1.86) at the lower end of that range. Within 1.5 eV of the Fermi level it is lowest (0.33) at −0.35 eV."]}, "run_times": {"this_property": ["Our DFT code, r²SCAN single point with density of states (12 atoms, 363 k-points, 1,600-point k-mesh for the density of states, spin-polarised): 28 s on 16 vCPUs (AMD EPYC)."]}}